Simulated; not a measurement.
{"title": "GeCl₂(g) + Cl* → GeCl₃*, at a surface Ge atom on Cl-covered Ge(001)-2×1", "sort": "insertion in a surface bond", "process": "epitaxy on Ge from the vapour, or its doping, pretreatment or contamination", "equation": "GeCl₂(g) + Cl* → GeCl₃*", "surface": "Cl-covered Ge(001)-2×1: rows of dimers, eight to a cell. Each dangling bond bears Cl. The site is a surface Ge atom. In the equation, * marks a group on the surface.", "molecules": ["dichlorogermylene"], "series": [{"series": "insertion in a surface bond, as the reaction changes (crystal: Ge; face: (001)-2×1; cover of the other sites: Cl; at a surface Ge atom)", "what_changes": "the reaction", "here": "GeCl₂(g) + Cl* → GeCl₃*"}, {"series": "insertion in a surface bond, as the crystal changes (reaction: GeCl₂(g) + Cl* → GeCl₃*; face: (001)-2×1; cover of the other sites: Cl)", "what_changes": "the crystal", "here": "Ge, at a surface Ge atom"}, {"series": "insertion in a surface bond, as the face changes (reaction: GeCl₂(g) + Cl* → GeCl₃*; crystal: Ge; cover of the other sites: Cl; at a surface Ge atom)", "what_changes": "the face", "here": "(001)-2×1"}, {"series": "insertion in a surface bond, as the site's atoms change (reaction: GeCl₂(g) + Cl* → GeCl₃*; crystal: Ge; face: (001)-2×1; cover of the other sites: Cl)", "what_changes": "the site's atoms", "here": "at a surface Ge atom"}], "method": {"slab": "The slab has 7 atomic layers, and was built at the bulk's r²SCAN+rVV10 lattice constants. Its lowest two layers are held, as is the underside's ending of H. The top's reconstruction and cover were chosen, and weren't tested against others. For this record DFT relaxed all but the 64 held atoms of the slab's 160 (Ge₁₁₂H₃₂Cl₁₆), in a periodic cell of 16.00 by 16.00 Å at 90° (2.56 nm²) that is 27.5 Å high.", "dft": "Plane-wave PAW DFT in our DFT code, with a cutoff of 510 eV (around which the plane waves fade out), the single k-point (0.25, 0.25), Gaussian smearing of 0.02 eV and a dipole correction. Each gas is one molecule in a box, at the same cutoff. Structures were converged on r²SCAN+rVV10's own forces, to 0.03 eV/Å unless a doubt says otherwise, by our optimiser, in which a learned potential only chooses the next point. Each energy is then a single point with a search for lower electronic states, magnetic ones included. The values in HSE06-D3(BJ), rev-vdW-DF2, RPBE and ωB97M-V are such single points on r²SCAN+rVV10's structures, and not those methods' own minima or saddles. RPBE has no dispersion term, so can put a state that dispersion binds, as it does a large adsorbed molecule, far too high.", "search": "Paths were searched with the potential PET-MAD (PET-MAD-S 1.6, learned from r²SCAN without spin), with D3(BJ) added. From 1 choice of reacting atoms it relaxed 96 poses with the bonds half made, tried to climb from 2 of them to saddles, and drove the bonds from 10 other starts, and found 12 paths, repeats included. One of the lowest paths was then tried in DFT. Each saddle has a negative curvature in DFT, and was followed down on both sides. A lower path, or another reaction altogether, may exist. Any barrier between the gas and the path's start wasn't searched for in DFT.", "clusters": "A value “on a cluster” is the slab's in ωB97M-V, plus the named method's less ωB97M-V's on H9Cl3Ge5, which is cut from each structure around the reacting atoms, with H on its 9 cut bonds. A gas is its own cluster. Those runs are our DFT code's, all-electron and scalar-relativistic, with the functionals in x2c-TZVPPall with added diffuse functions, and with no counterpoise correction. CCSD(T) is on restricted Hartree–Fock orbitals, with a frozen core and frozen natural orbitals, in x2c-TZVPPall, and MP2 adds the step to x2c-QZVPPall with diffuse functions, without extrapolating. Whatever the cluster leaves out, such as most of a molecule's binding by dispersion, stays the hybrid's. As a test of the cut, the change from r²SCAN+rVV10 to ωB97M-V in the barrier differs by 0.01 eV between cluster and slab, or 3% of that value.", "zero_point_terms": "They are harmonic, from the vibrations of 8 atoms at and around the reacting bonds, with all the others held. Each is for r²SCAN+rVV10's own states, and needn't suit a method whose value is between others.", "warnings": "The optimiser's points go through the program's interface for dynamics, which can warn of a trajectory's energy whenever the search jumps to an unrelated structure. A real change of electronic state at a given structure shows against its single point, and is then listed as a doubt."}, "known_errors": ["This sort of step hasn't been checked against measurements. Where 17 of our saddles' energies from the gas were set against experiments, mostly for small molecules on silicon and metals, r²SCAN+rVV10 was off by 0.38 eV on average (70% of their mean size), and too low in 16. On the same structures the error was 0.30 eV (55%) in rev-vdW-DF2, 0.28 eV (51%) in RPBE.", "In 94 random steps of this kind, a second search with two to four times the tries found a path more than 0.1 eV lower, or one with no barrier, in 6, where barriers averaged 1.0 eV. Six slower ones hadn't ended, and neither search can find a mechanism that wasn't among its routes.", "On our structures, mostly of non-metals, VASP's single points repeated 133 of r²SCAN+rVV10's barriers to 0.008 eV on average (1% of their mean size), and 159 reaction energies to 0.012 eV (1%). A finer k-mesh moved such values by under 0.01 eV on average (under 1%), and by 0.17 eV at most.", "Energies are electronic ones, extrapolated to no smearing, with no zero-point, thermal or entropy terms and no spin–orbit coupling. They hold for this slab and coverage, and the slab's size wasn't varied for this case."], "reacting_bonds": {"site_and_mechanism": "the Ge atom enters the Ge–Cl bond", "bonds_to_form": ["Ge161–Ge11", "Ge161–Cl159"], "bonds_to_break": ["Ge11–Cl159"]}, "outcome": "One saddle was found on the path.", "values": [{"quantity": "barrier", "definition": "The energy of the saddle less that of the path's start.", "eV": {"r²SCAN+rVV10": 0.46, "CCSD(T) on a cluster": 0.7, "HSE06-D3(BJ)": 0.54, "rev-vdW-DF2": 0.53, "RPBE": 0.97, "ωB97M-V": 0.74}, "agreement": "The slab's 4 methods with dispersion span 0.28 eV, or 61% of r²SCAN+rVV10's value.", "zero_point_term_to_add_eV": {"r²SCAN+rVV10": 0.0}}, {"quantity": "saddle's energy from the gas", "definition": "The energy of the saddle less that of the reactants apart. It's negative where the saddle lies below the gas's level.", "eV": {"r²SCAN+rVV10": 0.12, "CCSD(T) on a cluster": 0.37, "HSE06-D3(BJ)": 0.11, "rev-vdW-DF2": 0.24, "RPBE": 1.13, "ωB97M-V": 0.39}, "agreement": "The slab's 4 methods with dispersion agree on the sign, and span 0.28 eV, or 233% of r²SCAN+rVV10's value. RPBE, without dispersion, has the same sign as r²SCAN+rVV10.", "zero_point_term_to_add_eV": {"r²SCAN+rVV10": 0.02}}, {"quantity": "reverse barrier", "definition": "The energy of the saddle less that of the path's end.", "eV": {"r²SCAN+rVV10": 1.01, "CCSD(T) on a cluster": 1.29, "HSE06-D3(BJ)": 1.08, "rev-vdW-DF2": 0.72, "RPBE": 0.62, "ωB97M-V": 1.2}, "agreement": "The slab's 4 methods with dispersion span 0.48 eV, or 48% of r²SCAN+rVV10's value.", "zero_point_term_to_add_eV": {"r²SCAN+rVV10": -0.03}}, {"quantity": "largest rise", "definition": "Each method's own largest rise from one state to a later one, between the reactants and the products, among the states that it calculated. In r²SCAN+rVV10 it's from the path's start to the saddle.", "eV": {"r²SCAN+rVV10": 0.46, "CCSD(T) on a cluster": 0.7, "HSE06-D3(BJ)": 0.54, "rev-vdW-DF2": 0.53, "RPBE": 1.13, "ωB97M-V": 0.74}, "agreement": "The slab's 4 methods with dispersion span 0.28 eV, or 61% of r²SCAN+rVV10's value.", "zero_point_term_to_add_eV": {"r²SCAN+rVV10": 0.0}}, {"quantity": "adsorption energy", "definition": "The energy of the path's start less that of the reactants apart. It's negative where the gas binds, before it reacts. Only places near the reacting sites were searched.", "eV": {"r²SCAN+rVV10": -0.34, "CCSD(T) on a cluster": -0.33, "HSE06-D3(BJ)": -0.44, "rev-vdW-DF2": -0.29, "RPBE": 0.16, "ωB97M-V": -0.35}, "agreement": "The slab's 4 methods with dispersion agree on the sign, and span 0.15 eV, or 44% of r²SCAN+rVV10's value. RPBE, without dispersion, has the opposite sign to r²SCAN+rVV10.", "zero_point_term_to_add_eV": {"r²SCAN+rVV10": 0.01}}, {"quantity": "reaction energy", "definition": "The energy of the path's end less that of the reactants apart. It's negative where the step releases energy. The product is the minimum in which this path ends, and may not be the lowest.", "eV": {"r²SCAN+rVV10": -0.89, "CCSD(T) on a cluster": -0.92, "HSE06-D3(BJ)": -0.98, "rev-vdW-DF2": -0.48, "RPBE": 0.51, "ωB97M-V": -0.81}, "agreement": "The slab's 4 methods with dispersion agree on the sign, and span 0.50 eV, or 56% of r²SCAN+rVV10's value. RPBE, without dispersion, has the opposite sign to r²SCAN+rVV10.", "zero_point_term_to_add_eV": {"r²SCAN+rVV10": 0.05}}], "rate_constants": {"about": "log₁₀ of rates in s⁻¹ over one saddle at one site, by harmonic transition-state theory. Each takes its method's energies, and r²SCAN+rVV10's quantum vibrations of the atoms that the zero-point terms cover, with those under 50 cm⁻¹ raised to that. The spread is that of the methods with dispersion. It isn't the whole error, since tunnelling, other paths, anharmonic motion and the other atoms' entropy are left out. None is given where a barrier is too low for the theory, or from a molecule that the method binds by under 3kT. They haven't been checked against measurements, and aren't rates of growth or etching.", "tables": [{"of": "From the gas over the saddle. It's for a free site and an ideal gas at 1 Torr, and holds while adsorbed molecules mostly desorb again. None is given where they would mostly fill the site.", "rates": [{"celsius": 300, "log10_per_second": {"r²SCAN+rVV10": -0.9, "CCSD(T) on a cluster": -3.0, "HSE06-D3(BJ)": -0.7, "rev-vdW-DF2": -1.9, "RPBE": -9.7, "ωB97M-V": -3.2}, "spread_in_decades": 2.5}, {"celsius": 400, "log10_per_second": {"r²SCAN+rVV10": -0.6, "CCSD(T) on a cluster": -2.4, "HSE06-D3(BJ)": -0.5, "rev-vdW-DF2": -1.4, "RPBE": -8.1, "ωB97M-V": -2.6}, "spread_in_decades": 2.1}, {"celsius": 500, "log10_per_second": {"r²SCAN+rVV10": -0.3, "CCSD(T) on a cluster": -1.9, "HSE06-D3(BJ)": -0.2, "rev-vdW-DF2": -1.1, "RPBE": -6.9, "ωB97M-V": -2.1}, "spread_in_decades": 1.9}]}, {"of": "From the path's start over the saddle. The molecule can desorb instead, so this doesn't rank gases by how readily they react.", "rates": [{"celsius": 300, "log10_per_second": {"r²SCAN+rVV10": 7.8, "CCSD(T) on a cluster": 5.7, "HSE06-D3(BJ)": 7.0, "rev-vdW-DF2": 7.2, "RPBE": null, "ωB97M-V": 5.3}, "spread_in_decades": 2.5}, {"celsius": 400, "log10_per_second": {"r²SCAN+rVV10": 8.4, "CCSD(T) on a cluster": 6.6, "HSE06-D3(BJ)": 7.7, "rev-vdW-DF2": 7.9, "RPBE": null, "ωB97M-V": 6.3}, "spread_in_decades": 2.1}, {"celsius": 500, "log10_per_second": {"r²SCAN+rVV10": 8.8, "CCSD(T) on a cluster": 7.3, "HSE06-D3(BJ)": 8.3, "rev-vdW-DF2": 8.4, "RPBE": null, "ωB97M-V": 7.0}, "spread_in_decades": 1.8}]}, {"of": "Backwards from the path's end over the saddle.", "rates": [{"celsius": 300, "log10_per_second": {"r²SCAN+rVV10": 4.6, "CCSD(T) on a cluster": 2.1, "HSE06-D3(BJ)": 3.9, "rev-vdW-DF2": 7.1, "RPBE": 8.0, "ωB97M-V": 2.8}, "spread_in_decades": 5.0}, {"celsius": 400, "log10_per_second": {"r²SCAN+rVV10": 5.9, "CCSD(T) on a cluster": 3.7, "HSE06-D3(BJ)": 5.3, "rev-vdW-DF2": 8.0, "RPBE": 8.8, "ωB97M-V": 4.4}, "spread_in_decades": 4.3}, {"celsius": 500, "log10_per_second": {"r²SCAN+rVV10": 6.8, "CCSD(T) on a cluster": 5.0, "HSE06-D3(BJ)": 6.4, "rev-vdW-DF2": 8.7, "RPBE": 9.4, "ωB97M-V": 5.6}, "spread_in_decades": 3.7}]}]}, "states": {"about": "All of these are r²SCAN+rVV10's, unless a key names another method. An atom's number is its place in the cell, and a bonded neighbour is any atom within about 1.3 times the sum of the covalent radii, which at a saddle can be a mere contact. Energies count from the surface before the step, with any arriving gas far away. An imaginary wavenumber is from DFT's curvature along a direction that the optimiser's model gave, so its size is a lower limit. Bader's charges are left out where their basins were doubtful, and on a slab with covalent bonds between like atoms, where their signs can mislead. Löwdin's are on another scale, and are too positive by the electrons that their orbitals miss, as their mean shows. A slab's gap and edges are those of the whole thin slab at its k-points, surface states and underside included, so they aren't the material's own. Those points omit Γ, so they can overstate even the slab's gap, and serve only to compare states. Where a molecule has no bound empty level, its LUMO is a state of its box. The dipole is the whole cell's, and is positive where its positive end is on top.", "in_order": [{"state": "the surface before the step", "is": "a minimum", "lengths_Å": {"Ge11–Cl159": 2.15}, "bonded_neighbours_Å": {"Ge11": "Cl159 2.15, Ge23 2.45, Ge27 2.45, Ge12 2.52", "Cl159": "Ge11 2.15"}, "loewdin_charges_e": {"Ge11": 0.32, "Cl159": -0.19, "mean of all atoms": 0.03}, "gap_eV": {"r²SCAN+rVV10": 1.75, "HSE06-D3(BJ)": 2.15}, "band_edges_from_the_vacuum_eV": {"r²SCAN+rVV10": {"highest_filled": -6.6, "lowest_empty": -4.85}, "HSE06-D3(BJ)": {"highest_filled": -6.86, "lowest_empty": -4.71}}, "dipole_e_Å": -2.05}, {"state": "the arriving gas", "is": "a molecule of GeCl₂", "bonded_neighbours_Å": {"Ge161": "Cl162 2.18, Cl163 2.18"}, "loewdin_charges_e": {"Ge161": 0.61, "mean of all atoms": 0.05}, "homo_lumo_gap_eV": {"r²SCAN+rVV10": 3.62, "HSE06-D3(BJ)": 4.37}}, {"state": "the path's start", "is": "a minimum", "energy_eV": -0.34, "lengths_Å": {"Ge161–Ge11": 4.46, "Ge161–Cl159": 3.0, "Ge11–Cl159": 2.18}, "bonded_neighbours_Å": {"Ge11": "Cl159 2.18, Ge23 2.45, Ge27 2.45, Ge12 2.53", "Cl159": "Ge11 2.18", "Ge161": "Cl163 2.20, Cl162 2.20"}, "loewdin_charges_e": {"Ge11": 0.3, "Cl159": -0.15, "Ge161": 0.54, "mean of all atoms": 0.03}, "gap_eV": {"r²SCAN+rVV10": 1.74, "HSE06-D3(BJ)": 2.14}, "dipole_e_Å": -2.48}, {"state": "the saddle", "is": "a saddle", "energy_eV": 0.12, "lengths_Å": {"Ge161–Ge11": 2.65, "Ge161–Cl159": 2.5, "Ge11–Cl159": 2.49}, "angles_deg": {"Cl159–Ge11–Ge161": 58, "Ge11–Cl159–Ge161": 64}, "imaginary_wavenumber_per_cm": 93, "bonded_neighbours_Å": {"Ge11": "Ge27 2.45, Ge23 2.47, Ge12 2.57, Ge161 2.65, Cl159 2.49", "Cl159": "Ge11 2.49, Ge161 2.50", "Ge161": "Cl162 2.16, Cl163 2.16, Cl159 2.50, Ge11 2.65"}, "loewdin_charges_e": {"Ge11": 0.2, "Cl159": -0.24, "Ge161": 0.63, "mean of all atoms": 0.03}, "gap_eV": {"r²SCAN+rVV10": 1.43, "HSE06-D3(BJ)": 1.84}, "dipole_e_Å": -2.13}, {"state": "the path's end", "is": "a minimum", "energy_eV": -0.89, "lengths_Å": {"Ge161–Ge11": 2.44, "Ge161–Cl159": 2.17, "Ge11–Cl159": 3.59}, "bonded_neighbours_Å": {"Ge11": "Ge161 2.44, Ge27 2.45, Ge23 2.45, Ge12 2.52", "Cl159": "Ge161 2.17", "Ge161": "Cl162 2.13, Cl163 2.13, Cl159 2.17, Ge11 2.44"}, "loewdin_charges_e": {"Ge11": -0.02, "Cl159": -0.22, "Ge161": 0.81, "mean of all atoms": 0.03}, "gap_eV": {"r²SCAN+rVV10": 1.74, "HSE06-D3(BJ)": 2.15}, "dipole_e_Å": -2.04}]}, "structures": {"about": "Positions in Å of the reacting groups and the atoms that hold them, with the vacuum along +z. The slab is periodic in its plane, so two bonded atoms may be printed a cell apart. The minima and saddles are r²SCAN+rVV10's.", "the path's start": "Ge11 8.74 8.00 15.30; Ge12 11.27 8.00 15.34; Ge23 8.09 6.00 14.07; Ge27 8.09 10.01 14.06; Cl159 7.91 7.96 17.32; Ge161 9.39 9.42 19.48; Cl162 7.41 9.93 20.29; Cl163 9.72 7.49 20.48", "the saddle": "Ge11 8.73 8.05 15.38; Ge12 11.30 8.00 15.29; Ge23 8.12 6.03 14.09; Ge27 8.09 10.02 14.07; Cl159 6.73 7.67 16.81; Ge161 8.83 8.31 18.01; Cl162 8.02 9.43 19.67; Cl163 9.33 6.41 18.90", "the path's end": "Ge11 8.78 8.02 15.37; Ge12 11.29 8.01 15.33; Ge23 8.11 6.01 14.14; Ge27 8.09 10.01 14.11; Cl159 6.18 6.25 17.10; Ge161 7.77 7.65 17.56; Cl162 6.84 9.26 18.59; Cl163 9.11 6.69 18.93"}, "run_times": ["relaxations with the learned potential PET-MAD and D3(BJ) (160 atoms): 22 s on 8 vCPUs (AMD EPYC).", "search for the step's paths with the learned potential PET-MAD and D3(BJ) (163 atoms): 571 s on 16 vCPUs (Intel Xeon).", "r²SCAN+rVV10 relaxation in our DFT code, with the learned potential PET-MAD choosing the steps, 2 runs (160 to 163 atoms): 173 to 190 s each on 16 vCPUs (AMD EPYC).", "r²SCAN+rVV10 single point in our DFT code, with a search for lower electronic states, 5 runs (160 to 163 atoms): 304 to 1,114 s each on 16 vCPUs (AMD EPYC, Intel Xeon).", "r²SCAN+rVV10 relaxation of a molecule in our DFT code, with the learned potential PET-MAD choosing the steps (3 atoms): 22 s on 8 vCPUs (Intel Xeon).", "r²SCAN+rVV10 single point of a molecule in our DFT code, with a search for lower electronic states (3 atoms): 21 s on 8 vCPUs (AMD EPYC).", "r²SCAN+rVV10 search for saddles and their ends in our DFT code, with the learned potential PET-MAD choosing the steps (163 atoms): 987 s on 16 vCPUs (AMD EPYC).", "rev-vdW-DF2 single point of a molecule in our DFT code, with a search for lower electronic states (3 atoms): 19 s on 8 vCPUs (AMD EPYC).", "RPBE single point of a molecule in our DFT code, with a search for lower electronic states (3 atoms): 12 s on 8 vCPUs (AMD EPYC).", "HSE06-D3(BJ) single point of a molecule in our DFT code, with a search for lower electronic states (3 atoms): 21 s on 8 vCPUs (AMD EPYC).", "ωB97M-V single point of a molecule in our DFT code, with a search for lower electronic states (3 atoms): 47 s on 8 vCPUs (AMD EPYC).", "rev-vdW-DF2 single point in our DFT code, with a search for lower electronic states (160 atoms): 282 s on 16 vCPUs (AMD EPYC).", "RPBE single point in our DFT code, with a search for lower electronic states (160 atoms): 252 s on 16 vCPUs (AMD EPYC).", "HSE06-D3(BJ) single point in our DFT code, with a search for lower electronic states (160 atoms): 41 s on one H200.", "ωB97M-V single point in our DFT code, with a search for lower electronic states (160 atoms): 140 s on one H200.", "rev-vdW-DF2 single points on 3 structures in our DFT code, with a search for lower electronic states (163 atoms): 666 s on 16 vCPUs (AMD EPYC).", "RPBE single points on 3 structures in our DFT code, with a search for lower electronic states (163 atoms): 608 s on 16 vCPUs (AMD EPYC).", "HSE06-D3(BJ) single points on 3 structures in our DFT code, with a search for lower electronic states (163 atoms): 124 s on one H100.", "ωB97M-V single points on 3 structures in our DFT code, with a search for lower electronic states (163 atoms): 8,910 s on 32 vCPUs (AMD EPYC).", "r²SCAN+rVV10 force constants by finite differences in our DFT code, 4 runs (160 to 163 atoms): 1,117 to 3,232 s each on 16 vCPUs (AMD EPYC, Intel Xeon).", "r²SCAN+rVV10 force constants by finite differences in our DFT code (3 atoms): 50 s on 8 vCPUs (AMD EPYC).", "single points of a molecule or a capped cluster in HSE06-D3(BJ), ωB97M-V, r²SCAN+rVV10, in a triple-zeta basis, in our DFT code, 5 runs (3 to 17 atoms): 7 to 34 s each on 8 vCPUs (AMD EPYC, AMD EPYC 9755).", "CCSD(T) of a molecule or a capped cluster in a triple-zeta basis, with MP2 in a quadruple-zeta one, in our DFT code (14 atoms): 65 s on 16 vCPUs (AMD EPYC).", "CCSD(T) of a molecule or a capped cluster in a triple-zeta basis, with MP2 in a quadruple-zeta one, in our DFT code (3 atoms): 14 s on 8 vCPUs (AMD EPYC 9755).", "CCSD(T) of a molecule or a capped cluster in a triple-zeta basis, with MP2 in a quadruple-zeta one, in our DFT code, 3 runs (17 atoms): 55 to 67 s each on 32 vCPUs (AMD EPYC)."]}